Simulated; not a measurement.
{"formula": "Ca2HfNbAs4", "space_group": "P2/m", "property": "optical response and colour of a metal", "method": {"name": "r²SCAN", "program": "dft", "known_error": "In our tests on 21 metals, its reflectance near 633 nm missed the measured one by 4 percentage points in the median, but by 19 to 28 in copper, TiN and AuAl₂, and in an earlier test by 38 in VN."}, "notes": ["The spectrum is that of independent particles, without local fields or spin–orbit coupling. The free electrons' damping isn't calculated, but taken as 0.1 eV. The transitions between bands are smeared by 0.1 eV, and their lifetimes, which would smooth peaks and dips, are left out.", "A reflectance is a flat surface's at normal incidence, and the colour is that of its mirror reflection in daylight. They and ε are means over polarisations. The film is free-standing and has that mean ε, and the sunlight is AM1.5G. The sphere is far smaller than the wavelength, and a value for a range is a mean over photon energy. The dip is the lowest clear local minimum from 390 to 750 nm, and its place is only rough.", "The lowest plasmon is taken as the first energy at which ε₁ rises through zero with an ε₂ under 2, or under 5 if that zero is sharp. The strongest peak of energy loss can lie far higher. Over 8 eV ε₁ often grazes zero, so the plasmon can be many eV wide, and another zero could have counted. Its energy hasn't been tested against measurement."], "structure": {"cell": {"a": 6.703, "b": 3.857, "c": 7.147, "beta": 108.06}, "sites": [["Ca", "1a", 0, 0, 0], ["Ca", "1e", 0.5, 0.5, 0], ["Hf", "1f", 0, 0.5, 0.5], ["Nb", "1g", 0.5, 0, 0.5], ["As", "2m", 0.2451, 0, 0.7236], ["As", "2n", 0.2632, 0.5, 0.2782]], "relaxed_in": "r²SCAN", "starting_structure": "a calculated one from the Alexandria database"}, "values": {"unscreened_plasma_energy_of_free_electrons_eV": 3.25, "least_unscreened_plasma_energy_over_polarisations_eV": 2.07, "polarisation_of_plasmon_and_onset": "in the direction in which the crystal conducts best", "lowest_plasmon_eV": 17.26, "interband_onset_eV": null, "reflectance_percent": {"450 nm": 33, "550 nm": 34, "633 nm": 37, "650 nm": 37}, "permittivity_at_633_nm": {"ε1": 5.3, "ε2": 8.9}, "dip_in_reflectance": {"wavelength_nm": 480, "reflectance_percent": 32}, "interband_ε2": {"0.5 eV": 15, "0.75 eV": 15, "1 eV": 14, "1.25 eV": 13, "1.5 eV": 12, "2 eV": 8.8, "3 eV": 9.2, "5 eV": 11}, "colour_CIELAB": {"L*": 66, "a*": 2, "b*": 2, "C*": 3}, "sunlight_absorbed_by_an_opaque_piece_percent": 59, "daylight_through_a_10_nm_film_percent": 44, "width_of_hyperbolic_range_eV": 0.0, "absorption_of_a_small_sphere_in_water_um2_per_um3": {"400 to 700 nm": 14, "700 to 1350 nm": 7.3}, "mean_interband_ε2_from_800_to_2500_nm": 14}, "ground_state": {"method": "r²SCAN", "program": "dft", "energy_above_hull_meV_per_atom": 57, "magnetic_order": "none"}, "notes_on_the_results": {"notes": ["The free electrons' plasma energy is 3.25 eV (3.8 along b, 3.6 at 7° from a and 2.1 nearly perpendicular to the ab plane). The plasmon is given for light polarised in the direction in which the crystal conducts best. That polarisation's ε₁ first rises through zero at 1.02 eV, but with an ε₂ of 16 that is too damped to count as a plasmon. The lowest zero that is sharp, or has little loss, is the plasmon at 17.26 eV.", "Up to 8 eV, the mean ε₂ of the transitions between bands has local peaks of 13 at 3.6 eV and 12 at 5.1 eV. For light polarised in the direction in which the crystal conducts best, the ε₂ of the transitions between bands is already over 1 at 0.3 eV, the lowest energy that is looked at, so no onset is given. A clear window, in which it stays under 1 just above the plasmon, is looked for only where the plasmon lies under 5 eV.", "At 633 nm, depending on the polarisation, the reflectance runs from 34 to 38%, a contrast of 4 points.", "The absorption of a small sphere of it in water has no strong, clear peak between 0.5 and 5 eV, but rises to 39 μm² per μm³ by 5 eV. The sphere's plasmon needs ε₁ near −3.5 and a small ε₂.", "From 0.48 eV to 1.38 eV, ε₁ is negative for one polarisation and positive for another, and that is the widest of several such stretches. But to count as hyperbolic it has to be larger in size than ε₂ in both, and no such range is 0.05 eV wide. Within that stretch it comes nearest at 0.67 eV, where ε is −14 + 20i along b and 6.7 + 9.3i nearly perpendicular to the ab plane."]}, "run_times": {"this_property": ["r²SCAN single point with independent-particle optics (8 atoms, 336 k-points, 168-point k-mesh for the optics, 131 bands, k·p interpolation between the k-points): 1.8 min on 4 vCPUs (Intel Xeon)."]}}